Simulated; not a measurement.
{"formula": "V5Cr4", "space_group": "I4/mmm", "property": "altermagnetism and spin splitting", "method": {"name": "r²SCAN", "program": "dft", "known_error": "Its classing of a given order agreed with a second analysis for all 137 antiferromagnets in our tests, so it is as sure as the calculated order and structure."}, "notes": ["The remaining notes are on the crystal's structure and ground state.", "r²SCAN puts the magnetic metals Cr, Fe and Co too low in energy beside many of their compounds, so one that has been made can seem unstable, most of all where that element is among its competing phases.", "r²SCAN can give a metal moments that are too large, or that the real one lacks, and can choose the wrong order."], "values": {"is_altermagnet": false, "largest_spin_moment_within_a_sphere_μB": 1.26}, "structure": {"cell": {"a": 8.798, "c": 2.925}, "sites": [["V", "2a", 0, 0, 0], ["V", "8i", 0.3263, 0, 0], ["Cr", "8h", 0.3321, 0.3321, 0]], "relaxed_in": "r²SCAN", "starting_structure": "a calculated one from the Alexandria database"}, "ground_state": {"method": "r²SCAN", "program": "dft", "energy_above_hull_meV_per_atom": 37, "magnetic_order": "antiferromagnetic"}, "notes_on_the_results": {"notes": ["In the calculated order, spins are opposed in all of the Cr–V2 pairs at 2.50 Å and in all of the Cr–Cr pairs at 2.51 Å. An element's sites are numbered as they come in the structure. The real crystal's pattern can be another.", "It isn't an altermagnet, since a translation takes one spin's atoms to the other's, which makes the two spins' bands the same at every k-point. None of the orders that were searched is one."]}}